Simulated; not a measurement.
{"formula": "TlInGeCl6", "space_group": "P312", "property": "Bader charges", "method": {"name": "r²SCAN+rVV10, with Bader's analysis of the density", "program": "our DFT code", "known_error": "In our tests on over 100 crystals, our DFT code's and VASP's mean charges of an element differed by 0.01 e in the median, and by about 0.3 e at most, in perchlorates, where our DFT code's match a calculation with all the electrons."}, "notes": ["A Bader charge is not an oxidation state: in a salt it's usually smaller, and in an alloy it also counts how the atoms share the space.", "Our own script averages the atoms' charges, and gives any maximum of the density on a bond between two like atoms of a non-metal or metalloid to those atoms.", "The values leave out spin–orbit coupling.", "The remaining notes are on the crystal's structure and ground state.", "Without spin–orbit coupling, the gap in r²SCAN+rVV10 of a halide of Tl or Pb is typically about 10% too narrow.", "With spin–orbit coupling a gap in r²SCAN+rVV10 is usually too narrow, so it needn't be nearer the real one than the gap without."], "values": {"mean_charges_e": {"Tl": 0.8, "In": 1.75, "Ge": 1.19, "Cl": -0.62}, "mean_basin_volumes_Å3": {"Tl": 32.7, "In": 13.7, "Ge": 16.5, "Cl": 32.7}}, "structure": {"cell": {"a": 6.761, "c": 6.748}, "sites": [["Tl", "1a", 0, 0, 0], ["In", "1d", "1/3", "2/3", 0.5], ["Ge", "1f", "2/3", "1/3", 0.5], ["Cl", "6l", 0.0154, 0.3793, 0.2806]], "relaxed_in": "r²SCAN+rVV10", "starting_structure": "a calculated one from the Alexandria database"}, "ground_state": {"method": "r²SCAN+rVV10", "program": "our DFT code", "energy_above_hull_meV_per_atom": 52, "magnetic_order": "none"}, "notes_on_the_results": {"notes": ["The basins leave out 3% of the cell, where the density is under 0.001 electrons per bohr³."]}, "run_times": {"this_property": ["Our DFT code, r²SCAN+rVV10 single point with Bader charges (9 atoms, 150 k-points): 28 s on 4 vCPUs (Intel Xeon)."]}}